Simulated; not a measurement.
{"formula": "CsLa2CuSe4", "space_group": "Cmcm", "property": "electric field gradients and quadrupole couplings", "method": {"name": "r²SCAN+rVV10", "program": "dft", "known_error": "In our tests on 74 crystals, 83 quadrupole couplings of various elements lay typically 10% from the measured ones, and within 25% four times in five, though small ones can be far off."}, "notes": ["The gradients are for atoms at rest. Vzz is the tensor's principal value of largest size. A coupling is the size of eQVzz/h, for the isotope's tabulated quadrupole moment Q (Stone, IAEA, INDC(NDS)-0833, 2021). A site's number counts its element's sites in the structure's order.", "The remaining notes are on the crystal's structure and ground state.", "r²SCAN+rVV10 puts Cu's and Ag's filled d levels too high, so such a compound's gap is typically 0.6 to 1.1 eV too narrow, and can close."], "values": {"sites": {"Cs": {"Vzz_1e21_V_per_m2": -3.85, "asymmetry": 0.46, "isotope": "133Cs", "quadrupole_coupling_size_MHz": 0.319, "highest_NQR_line_MHz": 0.067}, "La": {"Vzz_1e21_V_per_m2": 1.28, "asymmetry": 0.11, "isotope": "139La", "quadrupole_coupling_size_MHz": 6.36, "highest_NQR_line_MHz": 1.36}, "Cu": {"Vzz_1e21_V_per_m2": -2.09, "asymmetry": 0.47, "Vzz_axis": "along a", "isotope": "63Cu", "quadrupole_coupling_size_MHz": 11.1, "highest_NQR_line_MHz": 5.77}, "Se1": {"Vzz_1e21_V_per_m2": 1.59, "asymmetry": 0.57}, "Se2": {"Vzz_1e21_V_per_m2": 13.2, "asymmetry": 0.52}, "Se3": {"Vzz_1e21_V_per_m2": 7.58, "asymmetry": 0.4}}}, "structure": {"cell": {"a": 4.308, "b": 15.065, "c": 14.751}, "sites": [["Cs", "4c", 0, 0.104, 0.25], ["La", "8f", 0, 0.3652, 0.0601], ["Cu", "4c", 0, 0.834, 0.25], ["Se", "4a", 0, 0, 0], ["Se", "4c", 0, 0.4201, 0.25], ["Se", "8f", 0, 0.2599, 0.6133]], "relaxed_in": "r²SCAN+rVV10", "starting_structure": "a measured one from the Crystallography Open Database"}, "ground_state": {"method": "r²SCAN+rVV10", "program": "dft", "energy_above_hull_meV_per_atom": 0, "magnetic_order": "none"}, "notes_on_the_results": {"notes": ["By Löwdin's projections, Cu's d orbitals hold 9.80 electrons, and dxy + dx²−y² − (dxz + dyz)/2 − dz² is −0.02, with z along the axis of Vzz. These counts move charge from anions to cations, so they compare only between sites with like neighbours, and to about 0.03 electron. A positive imbalance makes Vzz more positive, but uneven p orbitals, which aren't counted, often outweigh it."]}, "run_times": {"this_property": ["r²SCAN+rVV10 single point with electric field gradients (16 atoms, 80 k-points): 19 s on 16 vCPUs (AMD EPYC).", "r²SCAN+rVV10 single point (16 atoms, 80 k-points): 24 s on 16 vCPUs (AMD EPYC).", "Together these used 11 vCPU-minutes."]}}